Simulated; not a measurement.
{"property": "binding of a point defect to a dislocation", "host": "C", "host_structure": "diamond-cubic", "dislocation": "Lomer edge dislocation", "burgers_vector": "1/2⟨110⟩, 2.52 Å long", "line": "⟨110⟩", "glide_plane": "{001}", "form": "5/7 ring (rings as seen along the line)", "defect": "interstitial Li", "series": ["Interstitials at the Lomer edge dislocation in diamond, by defect", "Interstitial Li at the dislocations of diamond, by dislocation", "Interstitial Li at the Lomer edge dislocation in diamond-cubic elements, by host"], "definition": "The defect's energy in the perfect crystal less that at its best place found at the core, each over the same cell without it, so that a positive value means attraction. The defect is defined by the atoms added and removed, and may take any shape. The main value has the Fermi level at the middle of each method's own gap, and on each side the charge that HSE06 makes stable there, among those found. The cores' own bands keep their filling.", "cell": "A periodic cell of 560 atoms, 10.1 Å long along the line, has two straight dislocations of opposite sign. Each lies 12 Å from the nearest other, and the cell was strained to cancel its mean stress, except along the line. One dislocation takes the defect.", "method": "Plane-wave PAW DFT in our DFT code, at 0 K, with no vibrations or spin–orbit coupling. Every run has a cutoff of 330 eV (the middle of its fade, and below the program's default for many elements) and Gaussian smearing of 0.01 eV. r²SCAN relaxed the structures, at its own lattice. The values in HSE06 and a dielectric-dependent r²SCAN hybrid (17.3% exact exchange, which is 1/ε∞ in r²SCAN) are single points on those. Each supercell's energy follows our DFT code's search for lower electronic states, magnetic ones included. The reference is a perfect supercell of 576 atoms with the same length along the line. Forces are under 0.02 eV/Å, at the k-point (¼, ¼, ¼). Charged cells have Kumagai and Oba's correction, with r²SCAN's static permittivity (a mean of 5.8), and the two cells are aligned by the potential at the atoms farthest from the cores. A charge counts only where our own test finds its carriers bound to the defect, and not spread through the cell or along a core. A carrier that only a hybrid's own relaxation would trap is missed.", "search": "At the core the learned potential PET-MAD made 91 relaxations, from unlike hollows and other places and from random leaps. At each charge of the main search another learned potential relaxed 71 starts. In 184 more in all, the interstitial had changed places with a near atom. DFT relaxed 8 structures: the lowest of those, and at other charges its own lowest. The perfect crystal was searched likewise, with 2 in DFT.", "known_errors": "This kind of calculation missed its small check against measurements. In Si, r²SCAN binds neutral O 44% and neutral B 90% more strongly than measured, and neutral Au 53% more weakly, though measurements average over sites. A weaker check of sites, mostly against images of nitride alloys, passed with 9 of 10: in eight cases in GaN, AlN and diamond (four from one experiment) r²SCAN puts the solute on the observed side of the core, as its size alone would, and in GaN it picks the dislocation that gathers more Al, but not the one that gathers more Mg. Binding energies in other hosts, and the charge levels, are unchecked. In 15 repeats, a cell with 1.8 times the atoms changed r²SCAN's binding by 0.025 eV (3%) on average, and by up to 0.08 eV (20%) for a charged dopant in GaAs. In 5, a longer line changed it by 0.016 eV (1%) on average. In 29 random cases, two searches from different seeds, one twice as wide and neither with exchanges of atoms, gave main values within 0.05 eV in 25. For a vacancy and an interstitial in SiC they differed by 0.6 and 0.7 eV (19 and 66%). In 6 cases the energy at some charge differed by over 0.1 eV, so the other charges and the levels are less sure. On 67 bindings in 14 semiconductors, r²SCAN in VASP differed by 0.024 eV (2%) on average, and at most by 0.18 eV (43%), for Cu in InP. That leaves out five in which VASP ended in another spin state, and those in which it gave no value. In 58 tests of r²SCAN, PBEsol and RPBE on small cells, these settings gave forces within 0.5% of those at 600 eV with the default cores.", "doubts": ["Some of these results are doubtful; see the notes after them."], "charge": {"at_the_core": 0, "in_the_perfect_crystal": 1}, "binding_energy_eV": {"r²SCAN": 3.68, "HSE06": 3.47, "dielectric-dependent r²SCAN hybrid": 3.67}, "agreement": "All find attraction. They span 0.21 eV, or 6% of their mean size.", "by_charge": {"+3": {"r²SCAN at the core": "leaves holes in a band", "r²SCAN in the perfect crystal": "not calculated"}, "+1": {"r²SCAN at the core": "11 C at 1.83–2.20 Å, 0.0 μB", "r²SCAN in the perfect crystal": "10 C at 1.63–1.84 Å, 0.0 μB", "binding_eV": {"r²SCAN": 3.4, "HSE06": 3.31}}, "0": {"r²SCAN at the core": "10 C at 1.79–2.16 Å, 1.0 μB", "r²SCAN in the perfect crystal": "leaves electrons in a band"}, "−1": {"r²SCAN at the core": "9 C at 1.85–2.16 Å, 2.0 μB", "r²SCAN in the perfect crystal": "not calculated"}, "−2": {"r²SCAN at the core": "9 C at 1.82–2.26 Å, 1.0 μB, but not stable while the clean core is neutral, so the core itself may hold these carriers", "r²SCAN in the perfect crystal": "not calculated"}}, "charge_levels": {"about": "Transitions between the charges that count, in eV above the perfect crystal's valence edge, so with no shallow, hydrogen-like ones. HSE06 has only the charges that r²SCAN makes stable in or near its gap, at the core or in the crystal. The core's are given only within the window in which the clean core stays neutral, as judged by the clean array's bands and by opening a bond to trap two carriers.", "r²SCAN": {"crystal's_gap": 4.38, "in_the_perfect_crystal": "none found", "window": [0.05, 3.5], "at_the_core": {"+1/0": 1.91, "0/−1": 2.43}, "binding_eV_with_the_Fermi_level_at_the_window's_ends": [3.4, 6.06]}, "HSE06": {"crystal's_gap": 5.29, "in_the_perfect_crystal": "none found", "window": [0.03, 4.49], "at_the_core": {"+1/0": 2.48, "0/−1": 3.01}, "binding_eV_with_the_Fermi_level_at_the_window's_ends": [3.31, 6.8]}}, "by_place": {"about": "r²SCAN's binding at each unlike place that it relaxed, with the charge +1 there and in the perfect crystal. ", "columns": ["x from the core's middle (Å)", "y", "the clean site's volume (% over the crystal's)", "nearest atoms", "binding (eV)"], "rows": [[0.0, -0.3, 13.7, "11 C at 1.83–2.20 Å", 3.4], [0.0, 0.2, 11.7, "13 C at 1.88–2.27 Å", 3.21]]}, "structures_in_r²SCAN": {"about": "Of the main states. Atoms are given in Å from the guest, with z along the line, and at the core y normal to {001}. The crystal's nearest neighbours are 1.54 Å apart. An interstitial's clean site is the six nearest atoms of the clean cell. A Löwdin charge depends on its basis, and suits only a comparison of the two places.", "clean_core": {"period_ang": 2.52, "in_5.03_ang_of_line": {"rings_of_3_4_5_or_7_atoms": {"5": 4, "7": 4}, "atoms_without_their_four_usual_neighbours": {}}, "shortest_and_longest_bonds_ang": {"C–C": [1.44, 1.79]}, "least_and_greatest_bond_angle_deg": [98, 129]}, "at_the_core": {"ang_from_the_core's_middle": 0.4, "side": "away from the extra half-plane (stretched)", "clean_site's_Voronoi_volume_percent_over_the_crystal's": 15.4, "electron's_potential_energy_at_the_clean_site_over_the_far_atoms'_eV": -0.33, "nearest_atoms": "10 C at 1.79–2.16 Å", "host_atoms_that_moved_over_0.3_bonds": 0, "Lowdin_charge_e": 0.79, "moment_added_to_the_cell_muB": 1.0, "guest's_Hirshfeld_moment_muB": 0.02, "atoms": ["Li 0.00 0.00 0.00", "C -0.47 -1.31 -1.12", "C 1.73 0.68 0.17", "C -0.25 -1.23 1.43", "C 0.71 1.79 0.17", "C 1.66 -0.15 -1.08", "C -0.98 1.75 0.17", "C -1.94 0.59 0.17", "C 1.52 -0.23 1.43", "C -1.80 -0.35 -1.10", "C -0.26 -2.14 0.15", "C -1.77 -0.30 1.44"]}, "in_the_perfect_crystal": {"nearest_atoms": "10 C at 1.63–1.84 Å", "host_atoms_that_moved_over_0.3_bonds": 0, "Lowdin_charge_e": 0.83, "moment_added_to_the_cell_muB": 0.0, "charge_correction_eV": 0.21, "atoms": ["Li 0.00 0.00 0.00", "C -0.77 0.54 1.33", "C -0.77 0.54 -1.33", "C 1.53 0.54 0.00", "C 0.00 -1.63 0.00", "C 0.75 1.06 1.30", "C 1.50 -1.06 0.00", "C -0.75 -1.06 1.30", "C 0.75 1.06 -1.30", "C -0.75 -1.06 -1.30", "C -1.50 1.06 0.00"]}}, "notes_on_the_results": {"doubts": ["So whatever happens over about 5 Å from a core may owe more to the cell than to a lone dislocation."]}, "run_times": ["r²SCAN relaxation of the host alone in the dipole's cell, with a search for lower electronic states, in our DFT code (560 atoms): 339 s on 8 vCPUs (AMD EPYC).", "a search of a defect's sites and shapes, with the learned potential PET-MAD, 2 runs (560 to 576 atoms): 416 to 894 s each on 16 vCPUs (AMD EPYC).", "r²SCAN relaxation of the defect in the dipole's cell, with a search for lower electronic states, in our DFT code, 8 runs (561 atoms): 15 to 53 s each on one H100.", "relaxations with a learned potential, and not DFT, 15 runs (561 to 577 atoms): 7 to 41 s each on one shared H100.", "HSE06 single point of the defect in the dipole's cell, with a search for lower electronic states, in our DFT code, 4 runs (561 atoms): 21 to 25 s each on one H100.", "HSE06 single point of the host alone in the dipole's cell, with a search for lower electronic states, in our DFT code (560 atoms): 21 s on one H200.", "r²SCAN relaxation of carriers that the clean core traps, in the dipole's cell, with a search for lower electronic states, in our DFT code, 2 runs (560 atoms): 445 to 2,390 s each on 8 vCPUs (AMD EPYC).", "dielectric-dependent r²SCAN hybrid single point of the defect in the dipole's cell, with a search for lower electronic states, in our DFT code (561 atoms): 26 s on one H100.", "dielectric-dependent r²SCAN hybrid single point of the host alone in the dipole's cell, with a search for lower electronic states, in our DFT code (560 atoms): 33 s on one H200.", "r²SCAN relaxation of the host alone in the perfect supercell, with a search for lower electronic states, in our DFT code (576 atoms): 261 s on 8 vCPUs (AMD EPYC).", "r²SCAN relaxation of the defect in the perfect supercell, with a search for lower electronic states, in our DFT code, 2 runs (577 atoms): 13 to 21 s each on one H100.", "HSE06 single point of the defect in the perfect supercell, with a search for lower electronic states, in our DFT code (577 atoms): 23 s on one H100.", "HSE06 single point of the host alone in the perfect supercell, with a search for lower electronic states, in our DFT code (576 atoms): 25 s on one H200.", "dielectric-dependent r²SCAN hybrid single point of the defect in the perfect supercell, with a search for lower electronic states, in our DFT code (577 atoms): 28 s on one H100.", "dielectric-dependent r²SCAN hybrid single point of the host alone in the perfect supercell, with a search for lower electronic states, in our DFT code (576 atoms): 42 s on one H200."]}